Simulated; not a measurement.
{"formula": "K2AgF4", "space_group": "P2_1/c", "property": "surface energy and band edges", "of": {"face": "(1 1 -1)", "termination": "KF, with F at 0.16 Å, F at 0.50 Å, KF at 0.66 Å and 2 Ag at 0.91 Å beneath it as cut"}, "method": {"name": "r²SCAN on a slab, with HSE06 for the band edges that are marked so", "program": "dft", "known_error": "Magnets with a gap are untested, and on ten faces of other crystals ionisation energies were on average 0.8 eV too low in r²SCAN and 0.4 eV off in HSE06, and up to 1.7 and 1.1 too low."}, "notes": ["The slab was started in the crystal's magnetic order, and no other was tried at the face.", "The band edges are the crystal's own, and leave out the face's states in the gap.", "The moments are sizes, for each element's outermost atoms, however deep those lie. Each is within a sphere whose radius is about 0.4 of its atom's shortest bond, so a change in that bond at the face changes the value by that alone.", "The slab's atoms weren't shaken in DFT, so any distortion that orders the orbitals at the face may have been missed. In our tests with a U on six faces whose ions have a choice of orbitals, shaking lowered two surface energies, by 12 and 23%.", "The slab is bare and stoichiometric. A learned potential (PET-OMat) chose its cut and starting positions, from which r²SCAN relaxed it, with its middle held. A reconstruction may have been missed.", "The remaining notes are on the crystal's structure and ground state.", "r²SCAN can choose the wrong magnetic order, or give one to a crystal that really has none."], "caution": "The crystal's structure or ground state is in some doubt; see the notes after the results.", "structure": {"cell": {"a": 3.75, "b": 10.12, "c": 6.388, "beta": 91.57}, "sites": [["K", "4e", 0.4829, 0.1822, 0.5827], ["Ag", "2a", 0, 0, 0], ["F", "4e", 0.0136, 0.6904, 0.6271], ["F", "4e", 0.4072, 0.0536, 0.2198]], "relaxed_in": "r²SCAN", "starting_structure": "a calculated one from the Materials Project", "slab": {"atoms": 84, "thickness_A": 18.7, "surface_cell": {"a": 7.32, "b": 10.79, "gamma": 99.8}}}, "values": {"surface_energy_J_per_m2": 0.27, "ionisation_energy_eV": 5.69, "electron_affinity_eV": 4.41, "ionisation_energy_hse06_eV": 6.81, "electron_affinity_hse06_eV": 3.81, "gap_at_face_eV": 1.06, "filled_surface_states_above_valence_top_eV": 0.22, "tensile_surface_stress_averaged_over_directions_N_per_m": 0.0, "outer_atoms_move_out_from_slab_middle_A": {"K": -0.11, "F": -0.06}, "moment_within_spheres_of_topmost_atoms_μB": {"Ag": 0.55}, "their_moment_within_spheres_in_the_crystal_μB": {"Ag": 0.56}}, "ground_state": {"method": "r²SCAN", "program": "dft", "energy_above_hull_meV_per_atom": 0, "magnetic_order": "ferromagnetic", "kind_of_order_is_decided_in_this_method": false}, "notes_on_the_results": {"notes": ["The cut breaks 12.8 K–F (2.61 to 2.83 Å) bonds per nm², besides 5.1 Ag–F (2.72 Å) contacts, for the two new faces together.", "The remaining notes are on the crystal's structure and ground state.", "The magnetic order is undecided, since the lowest states are too close to rank with confidence.", "The gap depends on the order: in r²SCAN and on the same k-points, another state, with opposed spins and no net moment, has a gap that is 0.06 eV wider.", "Without a U, the gap in r²SCAN of a compound with moments on an open d shell can be several times too narrow."]}, "run_times": {"this_property": ["The learned potential PET-OMat, first guess at the structure, which DFT may not use (14 atoms): 8 s on 4 vCPUs (Intel Xeon).", "The learned potential PET-OMat, screening and relaxations of candidate slabs, 3 runs (at most 96 atoms): from 29 s (1 face) to 5.3 min (15 faces) on 16 vCPUs, summing to 6.9 min.", "r²SCAN relaxation in a fixed cell, 6 runs (spin-polarised, cell with vacuum): from 20 s (28 atoms, 15 k-points, 4 steps) to 2.4 min (112 atoms, 4 k-points, 3 steps) on 16 vCPUs, summing to 9.1 min.", "r²SCAN single point, 8 runs (spin-polarised, cell with vacuum): from 20 s (56 atoms, 4 k-points) to 3.5 min (112 atoms, 6 k-points) on 16 vCPUs, summing to 10 min.", "r²SCAN single point, 4 runs (spin-polarised): from 40 s (14 atoms, 48 k-points) to 67 s (28 atoms, 8 k-points, cell with vacuum) on 4 vCPUs (Intel Xeon), summing to 3.2 min.", "r²SCAN single point with band energies, 3 runs (spin-polarised, cell with vacuum): from 87 s (42 atoms, 24 k-points, bands at 35 k-points) to 2.4 min (112 atoms, 6 k-points, bands at 12 k-points) on 16 vCPUs (AMD EPYC), summing to 5.7 min.", "r²SCAN single point with band energies (14 atoms, 30 k-points, bands at 1 k-point, spin-polarised): 29 s on 4 vCPUs (Intel Xeon).", "HSE06 single point with band energies (14 atoms, 30 k-points, bands at 2 k-points, spin-polarised): 35 s on 16 vCPUs (Intel Xeon).", "HSE06 single point, 3 runs (spin-polarised, cell with vacuum): from 90 s (28 atoms, 8 k-points) to 8.3 min (56 atoms, 4 k-points) on 16 vCPUs (Intel Xeon), summing to 15 min.", "Together these used 13 vCPU-hours.", "These runs were for 3 cuts of its faces together."]}}